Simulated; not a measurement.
{"material": "Pb(001) on ZrSiO₄(101) (zircon structure)", "family": "metal films on oxides and halides", "design": {"metal": "Pb(001)", "substrate": "ZrSiO4(101)"}, "interface": "Pb(001) on ZrSiO₄(101) (zircon structure)", "metal_structure": "fcc", "model": "A clean film on a clean face, at 0 K. It is strained to a common cell with at least six of its atoms to a layer, and never to a smaller one or a multiple of that, even where the two lattices match, so it usually meets the face at many different sites. The work of adhesion is the work to part them, or twice the metal's surface energy if that is less. The contact angle follows from it by the Young–Dupré equation.", "method": "r²SCAN+rVV10 with PAW at 450 eV, in the DFT code. The learned potential PET-MAD searched for the face's reconstruction and the film's placing, and DFT relaxed the lowest that it found, with the ceramic's lower half held and the film's outer layers rigid. There is no dipole correction. Each material's crystal and surface energy, and an insulator's band edges, were calculated once beforehand, and aren't among this design's timed runs.", "check_against_measurements": {"summary": "The work of adhesion was compared with published wetting, mostly read at second hand (Harding 1970, Ogino 1973, Li 1992, Gladkikh 2015, and others). Nearly all is of liquid drops, whose works were divided by 0.78, the median ratio of the liquids' measured tensions to the calculated surface energies. On 46 pairs, changes were 0.73 J/m² off, against 0.84 for predicting none, but changes of substrate alone were no better than predicting none, and Fe, Co and Ni on silica came out about 1 J/m² too low. So the least change is supported only for a change of metal. A single contact angle, fitted to all pairs, does better, at 0.60. Pairs that reacted in the laboratory were left out, though some are allowed here, such as Ti on MgO. The angle was not scored, and the height and the barrier are unchecked. Three pairs that were found later, on Y₂O₃ and BaTiO₃, were missed by 0.4 to 0.6 J/m², and leave those figures nearly as they are. Only 16 of the listed crystals were compared, so the rest are unchecked, as are films of Sb, Bi and compounds.", "properties": {"work of adhesion": {"bar": "missed, with an error in a change of 0.73 J/m² where at most 0.45 was allowed, and 73% of signs right where 80% were needed", "least_change_taken_as_resolved": "0.8 J/m²"}}, "failed": {"a work of adhesion's change between two substrates": "an error in a change of 0.68 J/m², against a bar of 0.45 and 0.60 for predicting no change"}}, "work_of_adhesion_J_per_m2": 0.67, "work_to_part_J_per_m2": 0.67, "work_to_part_before_sides_relax_J_per_m2": 1.01, "work_to_part_by_PET_MAD_J_per_m2": 0.57, "given_back_as_sides_relax_J_per_m2": {"film": 0.22, "ceramic": 0.11}, "contact_angle_degrees": 64, "metal_surface_energy_J_per_m2": 0.47, "ceramic_surface_energy_mean_of_both_faces_J_per_m2": 1.92, "first_layer_above_highest_ceramic_atom_angstrom": 2.63, "first_layer_to_nearest_ceramic_atom": {"Pb–Zr": {"least_angstrom": 3.08, "mean_angstrom": 3.59, "film_atoms": 10, "film_atoms_near_the_least": 5, "near_means_within_angstrom": 0.35}, "Pb–O": {"least_angstrom": 2.49, "mean_angstrom": 3.25, "film_atoms": 10, "film_atoms_near_the_least": 2, "near_means_within_angstrom": 0.35}, "Pb–Si": {"least_angstrom": 3.33, "mean_angstrom": 4.12, "film_atoms": 10, "film_atoms_near_the_least": 4, "near_means_within_angstrom": 0.35}}, "in_the_top_angstrom_of_a_cell_of_the_bare_face": "4 O, 1 Zr and 1 Si", "area_angstrom2": 117.8, "film_principal_strains": [0.0178, -0.0569], "angle_as_laid_between_film_shortest_in_plane_bond_and_face_shortest_repeat_degrees": 36.5, "k_mesh": [4, 2, 1], "electron_barrier_with_HSE06_edges_eV": 2.46, "ceramic_HSE06_gap_on_its_mesh_eV": 6.51, "barrier_range_over_the_middle_atoms_eV": 0.75, "barrier_definition": "The bulk's HSE06 conduction edge, lined up on the electrostatic potential at the slab's middle atoms, less the slab's r²SCAN+rVV10 Fermi level. The range is the span of those atoms' line-ups. That span is between single sites of a thin, relaxed slab, and isn't the mean's error. In 173 test designs the innermost atoms alone moved the mean by at most about 0.25 eV.", "bulk_HSE06_and_r2SCAN_edges_seconds_on_16_CPUs": 24, "structure_relaxed_by_PET_MAD": {"cell_angstrom": [[3.935, 5.308, 0.0], [-14.321, 10.616, 0.0], [0.0, 0.0, 28.88]], "elements": ["Zr", "Zr", "Zr", "Zr", "O", "O", "O", "O", "O", "O", "O", "O", "O", "O", "O", "O", "O", "O", "O", "O", "Si", "Si", "Si", "Si", "Si", "Si", "Si", "Si", "O", "O", "O", "O", "O", "O", "O", "O", "O", "O", "O", "O", "O", "O", "O", "O", "Zr", "Zr", "Zr", "Zr", "Zr", "Zr", "Zr", "Zr", "O", "O", "O", "O", "O", "O", "O", "O", "O", "O", "O", "O", "O", "O", "O", "O", "Si", "Si", "Si", "Si", "Si", "Si", "Si", "Si", "O", "O", "O", "O", "O", "O", "O", "O", "O", "O", "O", "O", "O", "O", "O", "O", "Zr", "Zr", "Zr", "Zr", "Pb", "Pb", "Pb", "Pb", "Pb", "Pb", "Pb", "Pb", "Pb", "Pb", "Pb", "Pb", "Pb", "Pb", "Pb", "Pb", "Pb", "Pb", "Pb", "Pb", "Pb", "Pb", "Pb", "Pb", "Pb", "Pb", "Pb", "Pb", "Pb", "Pb", "Pb", "Pb", "Pb", "Pb", "Pb", "Pb", "Pb", "Pb", "Pb", "Pb"], "positions_angstrom": [[-6.352, 6.766, 5.588], [-7.965, 12.074, 5.588], [0.808, 1.458, 5.588], [-0.805, 6.766, 5.588], [-5.36, 8.518, 5.5], [-10.908, 8.518, 5.5], [1.8, 3.21, 5.5], [-3.747, 3.21, 5.5], [-3.805, 10.615, 5.5], [-9.352, 10.615, 5.5], [3.356, 5.307, 5.5], [-2.192, 5.307, 5.5], [-2.428, 7.969, 5.89], [-7.975, 7.969, 5.89], [-9.588, 13.277, 5.89], [-0.815, 2.661, 5.89], [-4.786, 5.605, 6.271], [-6.399, 10.913, 6.271], [-11.946, 10.913, 6.271], [0.762, 5.605, 6.271], [-5.059, 9.92, 6.243], [-10.606, 9.92, 6.243], [2.102, 4.612, 6.243], [-3.446, 4.612, 6.243], [-7.915, 7.924, 7.475], [-9.528, 13.232, 7.475], [-0.754, 2.616, 7.475], [-2.367, 7.924, 7.475], [-6.585, 6.937, 7.636], [-8.198, 12.245, 7.636], [0.576, 1.629, 7.636], [-1.037, 6.937, 7.636], [-4.934, 9.827, 7.909], [-10.482, 9.827, 7.909], [2.226, 4.519, 7.909], [-3.321, 4.519, 7.909], [-3.644, 7.345, 8.271], [-9.192, 7.345, 8.271], [-10.805, 12.653, 8.271], [-2.031, 2.037, 8.271], [-7.732, 9.313, 8.271], [-9.345, 14.621, 8.271], [-0.572, 4.005, 8.271], [-2.185, 9.313, 8.271], [-5.064, 5.81, 8.592], [-6.677, 11.118, 8.592], [-12.225, 11.118, 8.592], [0.483, 5.81, 8.592], [-3.959, 9.104, 9.64], [-9.526, 9.118, 9.636], [-11.141, 14.427, 9.642], [-2.347, 3.796, 9.648], [-6.838, 5.594, 10.043], [-8.438, 10.893, 10.057], [-13.989, 10.895, 10.031], [-1.293, 5.597, 10.029], [-5.372, 7.569, 10.044], [-6.973, 12.867, 10.057], [-12.522, 12.87, 10.032], [0.172, 7.571, 10.03], [-5.679, 10.378, 10.351], [-11.229, 10.378, 10.363], [1.472, 5.075, 10.368], [-4.079, 5.078, 10.358], [-2.46, 7.993, 10.672], [-8.0, 7.987, 10.681], [-9.598, 13.286, 10.7], [-0.836, 2.679, 10.664], [-6.682, 7.01, 10.798], [-8.282, 12.308, 10.829], [0.484, 1.698, 10.804], [-1.138, 7.013, 10.793], [-5.538, 10.273, 11.98], [-11.138, 10.312, 12.012], [1.553, 5.016, 12.028], [-3.938, 4.973, 11.99], [-4.23, 9.304, 12.029], [-9.807, 9.324, 12.061], [-11.433, 14.642, 12.082], [-2.632, 4.006, 12.039], [-6.617, 6.96, 12.42], [-8.191, 12.241, 12.444], [0.558, 1.644, 12.396], [-1.084, 6.973, 12.398], [-6.829, 9.661, 12.76], [-12.384, 9.627, 12.775], [0.303, 4.343, 12.783], [-5.243, 4.393, 12.78], [-3.761, 6.391, 12.779], [-5.327, 11.686, 12.761], [-10.844, 11.704, 12.774], [1.833, 6.41, 12.78], [-2.684, 8.156, 12.801], [-8.3, 8.207, 12.777], [-9.922, 13.523, 12.783], [-1.064, 2.843, 12.785], [-19.228, 24.525, 15.794], [-15.987, 22.128, 14.465], [-13.276, 20.122, 15.647], [-10.554, 18.086, 15.827], [-22.094, 26.644, 15.387], [-17.568, 27.414, 14.467], [-14.314, 24.998, 15.655], [-11.488, 22.909, 15.538], [-8.643, 20.779, 15.542], [-20.173, 29.332, 15.91], [-19.6, 26.856, 18.003], [-16.703, 24.723, 17.874], [-13.897, 22.631, 17.982], [-11.058, 20.542, 18.113], [-8.196, 18.394, 18.135], [-21.562, 24.197, 18.006], [-18.676, 22.059, 17.874], [-15.855, 19.986, 17.979], [-13.038, 17.869, 18.114], [-10.158, 15.748, 18.134], [-19.185, 24.501, 20.903], [-16.321, 22.378, 20.903], [-13.457, 20.254, 20.903], [-10.593, 18.131, 20.903], [-22.05, 26.624, 20.903], [-17.218, 27.155, 20.903], [-14.354, 25.032, 20.903], [-11.49, 22.908, 20.903], [-8.625, 20.785, 20.903], [-20.082, 29.278, 20.903], [-19.634, 26.889, 23.38], [-16.77, 24.766, 23.38], [-13.905, 22.643, 23.38], [-11.041, 20.52, 23.38], [-8.177, 18.397, 23.38], [-21.601, 24.235, 23.38], [-18.737, 22.112, 23.38], [-15.873, 19.989, 23.38], [-13.008, 17.866, 23.38], [-10.144, 15.743, 23.38]]}, "structure_relaxed_by_DFT": {"cell_angstrom": [[3.935, 5.308, 0.0], [-14.321, 10.616, 0.0], [0.0, 0.0, 28.88]], "elements": ["Zr", "Zr", "Zr", "Zr", "O", "O", "O", "O", "O", "O", "O", "O", "O", "O", "O", "O", "O", "O", "O", "O", "Si", "Si", "Si", "Si", "Si", "Si", "Si", "Si", "O", "O", "O", "O", "O", "O", "O", "O", "O", "O", "O", "O", "O", "O", "O", "O", "Zr", "Zr", "Zr", "Zr", "Zr", "Zr", "Zr", "Zr", "O", "O", "O", "O", "O", "O", "O", "O", "O", "O", "O", "O", "O", "O", "O", "O", "Si", "Si", "Si", "Si", "Si", "Si", "Si", "Si", "O", "O", "O", "O", "O", "O", "O", "O", "O", "O", "O", "O", "O", "O", "O", "O", "Zr", "Zr", "Zr", "Zr", "Pb", "Pb", "Pb", "Pb", "Pb", "Pb", "Pb", "Pb", "Pb", "Pb", "Pb", "Pb", "Pb", "Pb", "Pb", "Pb", "Pb", "Pb", "Pb", "Pb", "Pb", "Pb", "Pb", "Pb", "Pb", "Pb", "Pb", "Pb", "Pb", "Pb", "Pb", "Pb", "Pb", "Pb", "Pb", "Pb", "Pb", "Pb", "Pb", "Pb"], "positions_angstrom": [[-6.352, 6.766, 5.588], [-7.965, 12.074, 5.588], [0.808, 1.458, 5.588], [-0.805, 6.766, 5.588], [-5.36, 8.518, 5.5], [-10.908, 8.518, 5.5], [1.8, 3.21, 5.5], [-3.747, 3.21, 5.5], [-3.805, 10.615, 5.5], [-9.352, 10.615, 5.5], [3.356, 5.307, 5.5], [-2.192, 5.307, 5.5], [-2.428, 7.969, 5.89], [-7.975, 7.969, 5.89], [-9.588, 13.277, 5.89], [-0.815, 2.661, 5.89], [-4.786, 5.605, 6.271], [-6.399, 10.913, 6.271], [-11.946, 10.913, 6.271], [0.762, 5.605, 6.271], [-5.059, 9.92, 6.243], [-10.606, 9.92, 6.243], [2.102, 4.612, 6.243], [-3.446, 4.612, 6.243], [-7.915, 7.924, 7.475], [-9.528, 13.232, 7.475], [-0.754, 2.616, 7.475], [-2.367, 7.924, 7.475], [-6.585, 6.937, 7.636], [-8.198, 12.245, 7.636], [0.576, 1.629, 7.636], [-1.037, 6.937, 7.636], [-4.934, 9.827, 7.909], [-10.482, 9.827, 7.909], [2.226, 4.519, 7.909], [-3.321, 4.519, 7.909], [-3.644, 7.345, 8.271], [-9.192, 7.345, 8.271], [-10.805, 12.653, 8.271], [-2.031, 2.037, 8.271], [-7.732, 9.313, 8.271], [-9.345, 14.621, 8.271], [-0.572, 4.005, 8.271], [-2.185, 9.313, 8.271], [-5.064, 5.81, 8.592], [-6.677, 11.118, 8.592], [-12.225, 11.118, 8.592], [0.483, 5.81, 8.592], [-3.959, 9.103, 9.658], [-9.516, 9.11, 9.654], [-11.131, 14.42, 9.657], [-2.346, 3.796, 9.666], [-6.831, 5.595, 10.018], [-8.436, 10.898, 10.034], [-13.986, 10.901, 10.015], [-1.286, 5.599, 10.007], [-5.373, 7.563, 10.018], [-6.978, 12.865, 10.034], [-12.529, 12.867, 10.015], [0.171, 7.565, 10.007], [-5.685, 10.382, 10.337], [-11.231, 10.382, 10.337], [1.474, 5.076, 10.335], [-4.084, 5.083, 10.346], [-2.454, 7.987, 10.652], [-7.994, 7.981, 10.655], [-9.599, 13.284, 10.676], [-0.838, 2.677, 10.648], [-6.676, 7.004, 10.792], [-8.281, 12.307, 10.82], [0.48, 1.7, 10.802], [-1.134, 7.009, 10.785], [-5.541, 10.274, 11.978], [-11.12, 10.3, 11.987], [1.564, 5.009, 11.995], [-3.946, 4.98, 11.992], [-4.226, 9.3, 11.975], [-9.79, 9.313, 11.996], [-11.422, 14.635, 12.017], [-2.629, 4.005, 11.988], [-6.607, 6.953, 12.403], [-8.198, 12.246, 12.431], [0.552, 1.647, 12.397], [-1.072, 6.962, 12.385], [-6.828, 9.647, 12.739], [-12.378, 9.624, 12.737], [0.301, 4.338, 12.726], [-5.236, 4.366, 12.761], [-3.733, 6.393, 12.762], [-5.314, 11.688, 12.739], [-10.839, 11.7, 12.736], [1.839, 6.412, 12.726], [-2.676, 8.152, 12.788], [-8.268, 8.184, 12.765], [-9.905, 13.511, 12.771], [-1.07, 2.849, 12.79], [-19.21, 24.52, 15.763], [-15.988, 22.137, 14.653], [-13.324, 20.155, 15.561], [-10.445, 18.016, 15.785], [-22.113, 26.668, 15.349], [-17.587, 27.432, 14.588], [-14.357, 25.036, 15.601], [-11.394, 22.838, 15.493], [-8.673, 20.815, 15.526], [-20.145, 29.321, 15.895], [-19.585, 26.846, 17.946], [-16.698, 24.729, 17.799], [-13.912, 22.653, 17.848], [-11.089, 20.556, 18.003], [-8.19, 18.401, 18.1], [-21.549, 24.202, 17.946], [-18.684, 22.056, 17.799], [-15.885, 19.994, 17.849], [-13.058, 17.898, 18.002], [-10.153, 15.748, 18.101], [-19.178, 24.492, 20.717], [-16.314, 22.369, 20.717], [-13.45, 20.246, 20.717], [-10.586, 18.123, 20.717], [-22.043, 26.616, 20.717], [-17.211, 27.146, 20.717], [-14.347, 25.023, 20.717], [-11.483, 22.9, 20.717], [-8.618, 20.777, 20.717], [-20.075, 29.27, 20.717], [-19.627, 26.881, 23.194], [-16.763, 24.758, 23.194], [-13.898, 22.635, 23.194], [-11.034, 20.512, 23.194], [-8.17, 18.388, 23.194], [-21.594, 24.227, 23.194], [-18.73, 22.104, 23.194], [-15.866, 19.981, 23.194], [-13.002, 17.858, 23.194], [-10.138, 15.734, 23.194]]}, "notes_on_the_results": {"warnings": ["In every placing that PET-MAD tried, some atom left its layer, so this interface is not abrupt."]}, "run_times": ["search of a film's placings with PET-MAD (136 atoms): 99 s on 16 vCPUs (Intel Xeon).", "r²SCAN+rVV10 relaxation of a slab, 5 runs (40 to 136 atoms): 48 to 443 s each on 16 vCPUs (AMD EPYC, Intel Xeon).", "r²SCAN+rVV10 levels of a slab (136 atoms): 78 s on 16 vCPUs (AMD EPYC)."]}